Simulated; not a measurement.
{"formula": "TeSe2", "space_group": "R-3m", "property": "Seebeck coefficient against doping and temperature", "of": {"carriers": "holes"}, "method": {"name": "Boltzmann equation at a constant relaxation time, on r²SCAN's bands with spin–orbit coupling and without rVV10", "program": "The DFT code and BoltzTraP2 26.3.1", "known_error": "In our tests on six undoped semimetals at 300 K, it had the wrong sign in four, and missed the measured coefficients by 9 to 177 μV/K. In later tests with the DFT code on ScAs and WSi₂, whose bands overlap by over 1 eV, it had the right signs, and missed their small coefficients by up to 7 μV/K. In our tests on 18 doped crystals with gaps under 1 eV in r²SCAN, it missed 76 measured coefficients by 24 μV/K in the median, and nine in ten by under 100."}, "notes": ["BoltzTraP2 interpolated the bands from 575 k-points that symmetry leaves distinct, and misses further points near the edges by about 4 meV.", "The undoped values hang on the gap, and the coefficient above all on the assumption that electrons and holes have the same relaxation time.", "Each mass is that of one parabolic band with as many holes and the same conductivity or Seebeck coefficient. Those are of the holes alone, and count the undoped crystal's own among them.", "The values without an axis are for grains of all orientations side by side.", "While one sign of carrier conducts, the coefficient depends on how the relaxation time changes with energy, and not on its length. The second set of values has scattering in proportion to the density of states, which in doped crystals missed measurements by more, nearly always falling short, and sometimes had the wrong sign.", "Doping only moves the Fermi level in the static crystal's bands, which is crude at 10²¹ per cm³. Phonon drag and polarons are left out, and whether the crystal can be so doped or so heated isn't calculated.", "The remaining notes are on the crystal's structure and ground state.", "The ground state's two gaps alone don't show whether spin–orbit coupling has inverted the bands.", "With spin–orbit coupling a gap in r²SCAN+rVV10 is usually too narrow, unless the bands are inverted, so it needn't be nearer the real one than the gap without."], "caution": "Some of these results are doubtful; see the notes after them.", "values": {"net_doping_per_cm3": [1e+18, 1e+19, 1e+20, 1e+21], "seebeck_coefficient_microvolt_per_K": {"300 K": [70, 328, 217, 77], "600 K": [-25, 109, 293, 136], "900 K": [-14, 25, 253, 175]}, "seebeck_coefficient_with_scattering_by_density_of_states_microvolt_per_K": {"300 K": [-173, -73, 31, 57], "600 K": [-74, -102, -128, 63], "900 K": [-49, -58, -109, 7]}, "seebeck_coefficient_by_axis_microvolt_per_K": {"a": {"300 K": [13, 390, 252, 79], "600 K": [-45, 90, 309, 143], "900 K": [-32, 6, 254, 184]}, "c": {"300 K": [154, 268, 162, 69], "600 K": [40, 158, 259, 116], "900 K": [61, 98, 253, 148]}}, "conductivity_over_relaxation_time_1e18_per_ohm_m_s": {"300 K": [0.17, 0.54, 4.6, 38], "600 K": [1.3, 1.2, 4.0, 34], "900 K": [3.1, 3.0, 4.4, 32]}, "conductivity_over_relaxation_time_by_axis_1e18_per_ohm_m_s": {"a": {"300 K": [0.15, 0.39, 4.2, 42], "600 K": [1.4, 1.2, 4.2, 38], "900 K": [3.7, 3.5, 4.9, 37]}, "c": {"300 K": [0.2, 0.83, 5.3, 30], "600 K": [0.91, 0.96, 3.7, 26], "900 K": [1.8, 1.8, 3.4, 23]}}, "undoped_seebeck_coefficient_microvolt_per_K": {"300 K": -89, "600 K": -38, "900 K": -18}, "undoped_seebeck_coefficient_with_scattering_by_density_of_states_microvolt_per_K": {"300 K": -139, "600 K": -70, "900 K": -48}, "undoped_seebeck_coefficient_by_axis_microvolt_per_K": {"a": {"300 K": -127, "600 K": -58, "900 K": -36}, "c": {"300 K": -13, "600 K": 26, "900 K": 56}}, "undoped_conductivity_over_relaxation_time_1e18_per_ohm_m_s": {"300 K": 0.21, "600 K": 1.3, "900 K": 3.1}, "undoped_conductivity_over_relaxation_time_by_axis_1e18_per_ohm_m_s": {"a": {"300 K": 0.21, "600 K": 1.5, "900 K": 3.7}, "c": {"300 K": 0.21, "600 K": 0.92, "900 K": 1.8}}, "undoped_carriers_of_each_sign_per_cm3": {"300 K": 5.9e+17, "600 K": 5.8e+18, "900 K": 2e+19}, "fermi_level_below_the_valence_band_top_eV": {"300 K": [-0.06, 0.0, 0.07, 0.18], "600 K": [-0.14, -0.11, 0.0, 0.16], "900 K": [-0.21, -0.19, -0.08, 0.13]}, "conductivity_mass_in_electron_masses": {"300 K": [0.52, 0.54, 0.62, 0.75], "600 K": [0.7, 0.7, 0.72, 0.82], "900 K": [0.8, 0.8, 0.81, 0.88]}, "seebeck_mass_in_electron_masses": {"300 K": [1.3, 1.5, 2.4, 2.6], "600 K": [2.5, 2.5, 2.6, 2.7], "900 K": [2.6, 2.6, 2.6, 2.6]}, "highest_power_factor_over_relaxation_time_1e10_W_per_m_K2_s": {"300 K": 33, "600 K": 65, "900 K": 98}, "doping_at_that_power_factor_per_cm3": {"300 K": 4e+20, "600 K": 7e+20, "900 K": 1e+21}, "seebeck_coefficient_at_that_power_factor_microvolt_per_K": {"300 K": 141, "600 K": 161, "900 K": 175}, "gap_of_these_bands_eV": 0.07}, "structure": {"cell": {"a": 3.937, "c": 37.108}, "sites": [["Te", "3a", 0, 0, 0], ["Te", "3b", 0, 0, 0.5], ["Se", "6c", 0, 0, 0.1217], ["Se", "6c", 0, 0, 0.2884]], "relaxed_in": "r²SCAN+rVV10", "starting_structure": "a calculated one from the Alexandria database"}, "ground_state": {"method": "r²SCAN+rVV10", "program": "dft", "energy_above_hull_meV_per_atom": 14, "magnetic_order": "none"}, "notes_on_the_results": {"notes": ["The undoped crystal's own electrons and holes change the coefficient by 10 μV/K or more up to 10¹⁹ per cm³ at 300 K, up to 10²⁰ at 600 K and up to 10²⁰ at 900 K, and the second set's often at heavier doping and lower temperature too. Those values, of which some even have their sign reversed, hang on the gap, and on giving electrons and holes the same relaxation time. r²SCAN usually makes a gap too narrow. HSE06 gives these bands a gap of 0.21 eV.", "The bands have a gap of 0.07 eV, against a gap of 0.21 eV without spin–orbit coupling. A narrow gap or an overlap can change much with the method, and these results with it.", "Within 0.3 eV of their top, the valence bands have maxima at Γ (one valley), at a point near k = (0.15, 0.02, 1.1) (2 valleys, 0.12 eV lower), at a point near k = (0.07, 0.07, 1.47) (4 valleys, 0.24 eV lower) and at a point near k = (0.07, 0.07, 1.5) (2 valleys, 0.24 eV lower). Here k is in the reciprocal axes of the conventional cell. Valleys with a barrier of under 15 meV between them count as one.", "The highest power factor is sought among the dopings of 10¹⁷ to 10²¹ per cm³ that give the coefficient the carriers' own sign, and leave the Fermi level within 0.5 eV of the gap. At 900 K it is still rising at one of those limits.", "The remaining notes are on the crystal's structure and ground state.", "The crystal's relaxation began in space group C2/m with 6 atoms in the primitive cell, and ended within 0.03 Å of the higher symmetry of space group R-3m.", "The crystal lies 14 meV per atom above another structure of this formula, one from the Materials Project in space group C2, whose strongest bonds, judged by their lengths, form chains.", "In r²SCAN+rVV10, a gap as narrow as this crystal's is often half the real one, or less."]}, "run_times": {"this_property": ["r²SCAN single point, 2 runs (6 atoms): 6 s (72 k-points) and 10 s (240 k-points) on 4 vCPUs (AMD EPYC).", "r²SCAN single point with band energies (6 atoms, 128 k-points, bands at 219 k-points): 10 s on 16 vCPUs (AMD EPYC).", "r²SCAN single point with band energies, 2 runs (6 atoms, 128 k-points): 5 s (bands at 15 k-points) and 6 s (bands at 21 k-points) on 4 vCPUs (AMD EPYC).", "r²SCAN+SOC single point with band energies, 3 runs (6 atoms, 120 k-points): from 21 s (bands at 69 k-points) to 58 s (bands at 268 k-points) on 16 vCPUs (Intel Xeon), summing to 2.2 min.", "BoltzTraP2, band interpolation and Boltzmann transport (6 atoms, 8 bands, 575 irreducible k-points): 9 s on 4 vCPUs (AMD EPYC).", "BoltzTraP2, band interpolation and search for valleys (6 atoms, 8 bands, 575 irreducible k-points): 5 s on 4 vCPUs (AMD EPYC).", "Together these used 40 vCPU-minutes."]}}